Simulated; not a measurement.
{"formula": "La3RuIn3Ge2", "space_group": "P-62m", "property": "Mössbauer parameters", "of": {"nucleus": "99Ru"}, "method": {"name": "r²SCAN", "program": "dft", "known_error": "In our tests its isomer shifts missed 11 measured ones by 0.06 mm/s on average, of a range of 1.9."}, "notes": ["The parameters are for atoms at rest. Velocities are for the γ ray of 89.4 keV. The coupling is eQVzz, for the excited level's tabulated quadrupole moment Q of +231 mb (Stone, IAEA, INDC(NDS)-0833, 2021).", "The isomer shift is against Ru metal, from the density at the nucleus by a straight line that is fitted to the measured shifts of 11 sites. Four of those are complex ions, which we calculated in salts of our own choice. We haven't compared this nucleus's calculated couplings with measured ones.", "Spin–orbit coupling is left out, which can move the gradients at and beside In. In our tests it moved some heavy elements' by next to nothing, and Bi's in Bi₂Se₃ by over half."], "caution": "Some of these results are doubtful; see the notes after them.", "structure": {"cell": {"a": 7.514, "c": 4.545}, "sites": [["La", "3f", 0.4008, 0, 0], ["Ru", "1a", 0, 0, 0], ["In", "3g", 0.7655, 0, 0.5], ["Ge", "2d", "1/3", "2/3", 0.5]], "relaxed_in": "r²SCAN", "starting_structure": "a calculated one from the Alexandria database"}, "values": {"sites": {"Ru": {"isomer_shift_mm_per_s": -0.42, "quadrupole_coupling_mm_per_s": 0.06, "Vzz_1e21_V_per_m2": 0.82, "asymmetry": 0, "Vzz_axis": "along c"}}}, "ground_state": {"method": "r²SCAN", "program": "dft", "energy_above_hull_meV_per_atom": 6, "magnetic_order": "none"}, "notes_on_the_results": {"notes": ["At Ru, a coarser mesh of k-points changes the quadrupole coupling by 0.01 mm/s.", "By Löwdin's projections, Ru's d orbitals hold 7.46 electrons, and dxy + dx²−y² − (dxz + dyz)/2 − dz² is +0.14, with z along the axis of Vzz. These counts move charge from anions to cations, so they compare only between sites with like neighbours, and to about 0.03 electron. A positive imbalance makes Vzz more positive, but uneven p orbitals, which aren't counted, often outweigh it."]}, "run_times": {"this_property": ["r²SCAN single point with electric field gradients (9 atoms, 2,178 k-points): 25 s on 16 vCPUs (AMD EPYC).", "r²SCAN single point with electric field gradients (9 atoms, 1,134 k-points): 51 s on 4 vCPUs (AMD EPYC).", "r²SCAN single point (9 atoms, 539 k-points): 39 s on 4 vCPUs (AMD EPYC).", "Together these used 13 vCPU-minutes."]}}